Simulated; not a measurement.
{"material": "P6₃/mcm Hf₅Si₃(0001) on I4/mmm WSi₂(110)", "family": "joints between two conductors", "design": {"substrate": "WSi2", "film": "Hf5Si3", "fit": 1}, "method": "One abrupt interface between two stoichiometric slabs in vacuum, at 0 K, with the film strained to the substrate. Indices are on the axes of each space group's standard setting. Each crystal was relaxed beforehand in r²SCAN+rVV10 in VASP. The learned potential PET-MAD ranked its faces and endings, and with D3 chose the arrangement, and but for magnetic metals and some other magnets set the film's thinning and inner displacements and each slab's far face, which DFT holds as they are. r²SCAN+rVV10 in our DFT code (PAW, 480 eV, dipole correction) relaxed up to 6 Å on each side of the interface, and the same atoms of each slab alone, for up to three pairs of endings. The values are those of the pair with the highest work of separation less the cost of its two cuts, which is the potential's less what the bare slabs gain in DFT.", "check_against_measurements": {"summary": "The works were compared with published values for 30 pairs. The 6 pairs of solid elements, whose values rest on estimated surface energies, were 0.27 J/m² off (root mean square), but the 24 of a metal on a carbide, nitride or boride, mostly measured as liquid drops and then raised by 28% (the median by which the solid metals' calculated surface energies exceed their liquids' measured surface tensions), were 1.3 J/m² too high on average, and their differences hardly beat predicting none (1.15 against 1.26 J/m²). The work functions of 41 faces, nearly all of elements, were 0.31 eV off, and 0.11 eV too low on average. Works between other compounds, and the distance, are unchecked. About a fifth of the library was added after this comparison: most of its magnets, ordered alloys and semimetals, every crystal of over 24 atoms, and those with Pr, Nd or a noble gas.", "properties": {"work of separation": {"bar": "missed, with an error in a change of 1.18 J/m², against a bar of 0.45 and 1.44 for predicting no change", "least_change_taken_as_resolved": "1.45 J/m²"}, "contact potential": {"bar": "missed, with an error in a change of 0.41 eV, against a bar of 0.30 and 0.82 for predicting no change", "least_change_taken_as_resolved": "0.45 eV"}}}, "warnings": ["Nothing tests how far the two crystals would react in time, or whether this interface could be grown. Other faces, endings or oxygen contents can give very different values."], "substrate": {"formula": "WSi2", "space_group": "I4/mmm", "lattice_lengths_A": [3.204, 3.204, 7.795], "face": "(110)", "cells_in_the_ending": 1, "outer_planes_before_relaxing": "WSi₂, WSi₂ at 2.3 Å", "on_the_relaxed_bare_face": "each element's outermost atom lies at a depth of 0.0 Å for Si and 0.1 Å for W", "bare_work_function_eV": 4.3}, "film": {"formula": "Hf5Si3", "space_group": "P6_3/mcm", "lattice_lengths_A": [7.846, 7.846, 5.456], "face": "(0001)", "cells_in_the_ending": 1, "outer_planes_before_relaxing": "Hf₂, Hf₃Si₃ at 1.4 Å, Hf₂ at 2.7 Å", "on_the_relaxed_bare_face": "each element's outermost atom lies at a depth of 0.0 Å for Hf and 1.2 Å for Si", "note": "The lattice lengths are the unstrained crystal's, and the bare levels the strained film's.", "bare_work_function_eV": 3.11}, "fit": "1 cell of Hf₅Si₃(0001) on 3 of WSi₂(110), with [2-1-10] along [001], in 53.0 Å² and 94 atoms; the film is strained by +0.0% and −0.7% in the plane and +0.3% along its normal", "values": {"work_of_separation_J_per_m2": 3.49, "shortest_distance_across_A": 2.32, "contact_potential_eV": -1.19}, "standard_errors": {"work_of_separation_J_per_m2": 0.05, "contact_potential_eV": 0.55, "shortest_distance_across_A": 0.12}, "definitions": {"work_of_separation_J_per_m2": "The energy to part the interface into two relaxed slabs, with the film still strained.", "shortest_distance_across_A": "The shortest distance between an atom of the substrate and one of the film.", "contact_potential_eV": "The film's work function less the substrate's, on the bare faces that join.", "standard_errors": "Rough allowances for tied endings, a field in a slab, charge in r²SCAN's bands or a semimetal's gap on the k-mesh. They aren't statistical, and leave out the method's own error."}, "search": ["the learned potential PET-MAD, with D3's dispersion, relaxed 30 placings of 3 pairs of endings, and has a work of separation of 3.63 J/m² for this one", "WSi₂ ends, before relaxing and in one cell of its face, in WSi₂, WSi₂ at 2.3 Å", "Hf₅Si₃ ends, before relaxing and in one cell of its face, in Hf₂, Hf₃Si₃ at 1.4 Å, Hf₂ at 2.7 Å"], "other_endings": ["in the same DFT with Hf₅Si₃ ending in Hf₃Si₃, Hf₂ at 1.4 Å, Hf₃Si₃ at 2.7 Å, which ranks 0.07 J/m² behind: contact potential −0.09 eV and work of separation 3.39 J/m², with a bare work function of 4.22 eV for Hf₅Si₃ and Si–W nearest across (its joined cell's furthest atom, of Hf, moved 0.25 Å)", "in the same DFT with Hf₅Si₃ ending in Hf, Hf₃Si₃ at 1.4 Å, Hf₂ at 2.7 Å (the cut goes through a plane of Hf₂, and leaves it partly filled, with Hf), which ranks 0.19 J/m² behind: contact potential −1.12 eV and work of separation 3.38 J/m², with a bare work function of 3.18 eV for Hf₅Si₃ and Hf–Si nearest across (its joined cell's furthest atom, of Si, moved 0.64 Å)", "another pair of endings ties with the first, in this ranking or in the potential's alone, so its values could have come first"], "bonding": "shortest distance across 2.32 Å (Hf–Si, the film's atom first); contacts within 1.17 times their covalent radii and 0.7 Å of both atoms' shortest: Hf–Si 20.8 per nm² at 2.32–3.01 Å, Si–W 5.7 per nm² at 3.10–3.13 Å", "structure": {"cell_A": [[-6.739, 3.917, 0.0], [-0.045, -7.834, 0.0], [0.0, 0.0, 38.4]], "symbols": "W Si Si W Si Si W Si Si W Si Si W Si Si W Si Si W Si Si W Si Si W Si Si W Si Si W Si Si W Si Si W Si Si W Si Si W Si Si W Si Si W Si Si W Si Si Hf Hf Hf Si Si Si Hf Hf Hf Hf Hf Si Si Si Hf Hf Hf Hf Hf Si Si Si Hf Hf Hf Hf Hf Si Si Si Hf Hf Hf Hf Hf Si Si Si Hf Hf", "substrate_atoms": 54, "positions_from_the_learned_potential_A": [[-1.14, -1.96, 6.7], [-3.41, -0.64, 6.54], [-5.6, 0.64, 6.54], [-4.51, 0.0, 8.9], [-6.75, 1.31, 8.82], [-2.26, -1.3, 8.82], [-1.14, -1.96, 11.1], [-3.39, -0.65, 11.1], [-5.62, 0.65, 11.1], [-4.52, 0.0, 13.35], [-6.75, 1.31, 13.33], [-2.25, -1.31, 13.33], [-1.11, -1.98, 15.55], [-3.45, -0.6, 15.51], [-5.62, 0.68, 15.69], [-2.35, -3.9, 17.93], [-0.12, -2.57, 18.08], [-2.34, -1.27, 17.42], [-3.41, -5.88, 6.7], [-5.69, -4.55, 6.54], [-1.14, -7.19, 6.54], [-6.78, -3.91, 8.9], [-2.29, -6.53, 8.82], [-4.54, -5.22, 8.82], [-3.37, 1.96, 11.1], [-5.62, 3.27, 11.1], [-1.11, 0.65, 11.1], [-6.73, 3.91, 13.37], [-2.26, 1.31, 13.37], [-4.49, 2.61, 13.38], [-3.36, 1.95, 15.63], [-5.6, 3.25, 15.73], [-1.11, 0.64, 15.65], [-4.57, 0.05, 17.92], [-2.3, 1.33, 18.1], [-4.56, 2.64, 18.55], [-5.64, -1.96, 6.7], [-1.18, -4.55, 6.54], [-3.37, -3.27, 6.54], [-2.28, -3.91, 8.9], [-4.52, -2.61, 8.82], [-6.77, -1.3, 8.82], [-5.65, -1.96, 11.1], [-1.16, -4.57, 11.1], [-3.39, -3.27, 11.1], [-2.28, -3.91, 13.34], [-4.52, -2.62, 13.33], [-6.76, -1.32, 13.33], [-5.61, -1.98, 15.55], [-1.24, -4.54, 15.51], [-3.42, -3.29, 15.69], [-0.02, 0.01, 17.92], [-4.61, -2.55, 18.08], [-0.1, -5.18, 17.42], [-3.0, 1.73, 31.78], [-6.3, 1.73, 31.78], [-4.67, -3.23, 31.79], [-0.52, 0.29, 31.85], [-2.05, -3.63, 31.86], [-4.65, -0.36, 31.85], [-0.18, -5.16, 30.72], [-2.4, -1.24, 30.72], [-6.33, 3.66, 29.16], [-2.97, -4.16, 29.16], [-4.65, 0.7, 29.16], [-1.99, 1.15, 29.21], [-0.55, -2.77, 29.21], [-4.67, -2.09, 29.22], [-2.41, -1.24, 27.85], [-0.18, -5.16, 27.85], [-2.95, 1.69, 26.46], [-6.35, 1.69, 26.46], [-4.67, -3.17, 26.46], [-0.54, 0.29, 26.46], [-2.03, -3.62, 26.46], [-4.66, -0.38, 26.46], [-0.18, -5.16, 25.09], [-2.41, -1.24, 25.09], [-6.31, 3.66, 23.73], [-2.98, -4.17, 23.73], [-4.65, 0.72, 23.74], [-1.99, 1.14, 23.72], [-0.56, -2.77, 23.72], [-4.66, -2.08, 23.72], [-2.4, -1.23, 22.38], [-0.18, -5.15, 22.39], [-3.03, 1.75, 20.85], [-6.26, 1.75, 20.86], [-4.67, -3.28, 20.86], [-0.58, 0.32, 21.06], [-1.99, -3.6, 21.06], [-4.66, -0.43, 21.07], [-0.17, -5.15, 19.73], [-2.4, -1.23, 19.73]], "relaxed_positions_A": [[-1.14, -1.96, 6.7], [-3.41, -0.64, 6.54], [-5.6, 0.64, 6.54], [-4.51, 0.0, 8.9], [-6.75, 1.31, 8.82], [-2.26, -1.3, 8.82], [-1.14, -1.96, 11.1], [-3.39, -0.65, 11.1], [-5.62, 0.65, 11.1], [-4.52, 0.0, 13.36], [-6.74, 1.31, 13.33], [-2.25, -1.31, 13.36], [-1.09, -1.99, 15.58], [-3.45, -0.61, 15.53], [-5.6, 0.69, 15.72], [-2.33, -3.91, 17.98], [-0.12, -2.59, 18.13], [-2.32, -1.27, 17.43], [-3.41, -5.88, 6.7], [-5.69, -4.55, 6.54], [-1.14, -7.19, 6.54], [-6.78, -3.91, 8.9], [-2.29, -6.53, 8.82], [-4.54, -5.22, 8.82], [-3.37, 1.96, 11.1], [-5.62, 3.27, 11.1], [-1.11, 0.65, 11.1], [-6.73, 3.91, 13.4], [-2.26, 1.31, 13.39], [-4.49, 2.61, 13.39], [-3.34, 1.94, 15.66], [-5.6, 3.25, 15.77], [-1.1, 0.64, 15.69], [-4.54, 0.05, 17.97], [-2.28, 1.32, 18.16], [-4.56, 2.64, 18.57], [-5.64, -1.96, 6.7], [-1.18, -4.55, 6.54], [-3.37, -3.27, 6.54], [-2.28, -3.91, 8.9], [-4.52, -2.61, 8.82], [-6.77, -1.3, 8.82], [-5.65, -1.96, 11.1], [-1.16, -4.57, 11.1], [-3.39, -3.27, 11.1], [-2.29, -3.91, 13.36], [-4.52, -2.62, 13.33], [-6.76, -1.32, 13.35], [-5.6, -1.98, 15.58], [-1.23, -4.54, 15.53], [-3.42, -3.31, 15.72], [0.01, -0.01, 17.97], [-4.59, -2.54, 18.13], [-0.1, -5.19, 17.43], [-3.02, 1.74, 31.78], [-6.31, 1.74, 31.78], [-4.69, -3.22, 31.79], [-0.54, 0.3, 31.85], [-2.06, -3.62, 31.86], [-4.67, -0.35, 31.85], [-0.2, -5.14, 30.72], [-2.42, -1.22, 30.72], [-6.35, 3.68, 29.16], [-2.98, -4.15, 29.16], [-4.67, 0.71, 29.16], [-2.01, 1.16, 29.21], [-0.57, -2.76, 29.21], [-4.68, -2.07, 29.22], [-2.43, -1.22, 27.85], [-0.19, -5.14, 27.85], [-2.96, 1.71, 26.46], [-6.37, 1.7, 26.46], [-4.69, -3.16, 26.46], [-0.55, 0.31, 26.46], [-2.05, -3.61, 26.46], [-4.68, -0.37, 26.46], [-0.2, -5.14, 25.1], [-2.43, -1.22, 25.09], [-6.33, 3.66, 23.77], [-3.0, -4.16, 23.78], [-4.66, 0.73, 23.79], [-2.01, 1.15, 23.69], [-0.57, -2.76, 23.7], [-4.68, -2.08, 23.7], [-2.42, -1.22, 22.38], [-0.2, -5.15, 22.38], [-3.06, 1.77, 20.89], [-6.27, 1.77, 20.88], [-4.7, -3.28, 20.87], [-0.6, 0.34, 21.03], [-2.01, -3.58, 21.05], [-4.68, -0.41, 21.05], [-0.2, -5.14, 19.74], [-2.43, -1.22, 19.74]], "largest_force_eV_per_A": 0.023}, "run_times": ["structure search with the learned potential PET-MAD and D3 (94 atoms): 158 s on 16 vCPUs (AMD EPYC).", "r²SCAN+rVV10 relaxation of a slab in our DFT code, 7 runs (40 to 94 atoms): 103 to 542 s each on 16 vCPUs (Intel Xeon).", "r²SCAN+rVV10 single point of a slab in our DFT code, 7 runs (40 to 94 atoms): 77 to 507 s each on 16 vCPUs (AMD EPYC, Intel Xeon)."]}